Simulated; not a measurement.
{"formula": "CrPt8", "space_group": "I4/mmm", "property": "optical response and colour of a metal", "method": {"name": "r²SCAN", "program": "dft", "known_error": "In our tests on 21 metals, its reflectance near 633 nm missed the measured one by 4 percentage points in the median, but by 19 to 28 in copper, TiN and AuAl₂, and in an earlier test by 38 in VN."}, "notes": ["The spectrum is that of independent particles, without local fields or spin–orbit coupling. The free electrons' damping isn't calculated, but taken as 0.1 eV. The transitions between bands are smeared by 0.1 eV, and their lifetimes, which would smooth peaks and dips, are left out.", "A reflectance is a flat surface's at normal incidence, and the colour is that of its mirror reflection in daylight. They and ε are means over polarisations. The film is free-standing and has that mean ε, and the sunlight is AM1.5G. The sphere is far smaller than the wavelength, and a value for a range is a mean over photon energy.", "These are the figures of the magnetic order that is given, and can change much with that order. The plasma energy and colour can be far off if the moments are false.", "The lowest plasmon is taken as the first energy at which ε₁ rises through zero with an ε₂ under 2, or under 5 if that zero is sharp.", "The remaining notes are on the crystal's structure and ground state.", "r²SCAN can give a metal moments that are too large, or that the real one lacks, and can choose the wrong order."], "structure": {"cell": {"a": 8.328, "c": 3.906}, "sites": [["Cr", "2a", 0, 0, 0], ["Pt", "8h", 0.3371, 0.3371, 0], ["Pt", "8i", 0.3296, 0, 0]], "relaxed_in": "r²SCAN", "starting_structure": "a calculated one, made by putting other elements into a structure from the Materials Project or the Crystallography Open Database and relaxing it with the learned potential PET-OMat"}, "values": {"unscreened_plasma_energy_of_free_electrons_eV": 6.47, "polarisation_of_plasmon_and_onset": "none, as they are those of the mean ε", "lowest_plasmon_eV": null, "interband_onset_eV": null, "reflectance_percent": {"450 nm": 65, "550 nm": 70, "633 nm": 72, "650 nm": 73}, "permittivity_at_633_nm": {"ε1": -17, "ε2": 24}, "interband_ε2": {"0.5 eV": 109, "0.75 eV": 67, "1 eV": 52, "1.25 eV": 39, "1.5 eV": 31, "2 eV": 23, "3 eV": 15, "5 eV": 4.8}, "plasmonic_quality_−ε1/ε2_at_633_nm": 0.72, "colour_CIELAB": {"L*": 87, "a*": 0, "b*": 4, "C*": 4}, "sunlight_absorbed_by_an_opaque_piece_percent": 24, "daylight_through_a_10_nm_film_percent": 17, "width_of_hyperbolic_range_eV": 0.0, "absorption_of_a_small_sphere_in_water_um2_per_um3": {"400 to 700 nm": 12, "700 to 1350 nm": 2.5}, "mean_interband_ε2_from_800_to_2500_nm": 55}, "ground_state": {"method": "r²SCAN", "program": "dft", "energy_above_hull_meV_per_atom": 0, "magnetic_order": "ferromagnetic"}, "notes_on_the_results": {"notes": ["The free electrons' plasma energy is 6.47 eV (6.4 across c and 6.6 along c). The mean ε₁ first rises through zero at 6.53 eV, but with an ε₂ of 3.8 that is too damped to count as a plasmon. With such a loss a zero counts only if its width is under a fifth of its energy, and this one's width is 4.32 eV. The mean ε has no plasmon up to 24 eV.", "The mean ε₂ of the transitions between bands is already over 1 at 0.3 eV, the lowest energy that is looked at, so no onset is given.", "The absorption of a small sphere of it in water has no strong, clear peak between 0.5 and 5 eV, but rises to 112 μm² per μm³ by 5 eV. The sphere's plasmon needs ε₁ near −3.5 and a small ε₂."]}, "run_times": {"this_property": ["r²SCAN single point with independent-particle optics (9 atoms, 648 k-points, 173 bands, k·p interpolation between the k-points, spin-polarised): 3.5 min on 4 vCPUs (AMD EPYC)."]}}